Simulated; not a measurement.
{"formula": "La2Mo3O12", "space_group": "P-42_1m", "property": "second-order optical susceptibility", "method": {"name": "r²SCAN perturbation theory to third order, for the electrons at low frequency with the ions held", "program": "The DFT code, with our own scripts for the figures over directions", "known_error": "In our tests on 17 crystals with gaps over 1.5 eV in r²SCAN, a main entry was typically 15% from the one measured with infrared light and at worst 3 times it, in NaNO₂, and small entries were far rougher."}, "notes": ["The response has local fields but no excitons, and keeps r²SCAN's own gap, which is about 4.2 eV on its k-mesh, though a mesh can miss the band edges.", "d is half of χ⁽²⁾, in Voigt's notation with x, y and z along a, b and c. Symmetry, and Kleinman's at low frequency, gives the entries that aren't listed, and all change sign in the inverted crystal.", "A powder's d is Kurtz and Perry's root mean square over orientations, which ignores phase matching. The largest d is a size, without its sign.", "Miller's ratio is the powder's d over the cube of the mean linear susceptibility.", "The remaining notes are on the crystal's structure and ground state.", "In a wide-gap oxide of Ti, V, Nb, Ta, Mo or W, the gap in r²SCAN is typically 0 to 15% below the measured edge of absorption, by our tests."], "structure": {"cell": {"a": 7.67, "c": 10.978}, "sites": [["La", "4e", 0.1911, 0.6911, 0.262], ["Mo", "2a", 0, 0, 0], ["Mo", "4e", 0.2101, 0.7101, 0.6447], ["O", "4e", 0.1984, 0.6984, 0.4854], ["O", "4e", 0.3701, 0.8701, 0.6887], ["O", "8f", 0.0065, 0.7739, 0.7025], ["O", "8f", 0.0419, 0.8174, 0.0931]], "relaxed_in": "r²SCAN", "starting_structure": "a guess, made by putting other elements into another crystal's structure, and relaxing or resizing it with learned potentials"}, "values": {"powder_d_pm_per_V": 1.62, "largest_d_with_pump_and_harmonic_polarised_alike_pm_per_V": 2.22, "light_polarised_for_that_d": "at θ = 55° from z and φ = 45° from x", "d_pm_per_V": {"d14": 1.92}, "refractive_indices_for_light_polarised": {"across c": 1.765, "along c": 1.813}, "miller_ratio_pm_per_V": 0.158}, "ground_state": {"method": "r²SCAN", "program": "dft", "energy_above_hull_meV_per_atom": 16, "magnetic_order": "none"}, "notes_on_the_results": {"notes": ["The remaining notes are on the crystal's structure and ground state.", "The crystal lies 16 meV per atom above another structure of this formula, in space group C2/c."]}, "run_times": {"this_property": ["r²SCAN DFPT Raman tensors and χ⁽²⁾ with their ground state (34 atoms, 2×2×2 k-mesh, 18-point k-mesh for the density and further k-points of its own for the field's response): 2.2 min on 16 vCPUs (AMD EPYC)."]}}